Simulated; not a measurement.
{"formula": "BaPd2InSi", "space_group": "P4/nmm", "property": "optical response and colour of a metal", "method": {"name": "r²SCAN", "program": "dft", "known_error": "In our tests on 21 metals, its reflectance near 633 nm missed the measured one by 4 percentage points in the median, but by 19 to 28 in copper, TiN and AuAl₂, and in an earlier test by 38 in VN."}, "notes": ["The spectrum is that of independent particles, without local fields or spin–orbit coupling. The free electrons' damping isn't calculated, but taken as 0.1 eV. The transitions between bands are smeared by 0.1 eV, and their lifetimes, which would smooth peaks and dips, are left out.", "A reflectance is a flat surface's at normal incidence, and the colour is that of its mirror reflection in daylight. They and ε are means over polarisations. The film is free-standing and has that mean ε, and the sunlight is AM1.5G. The sphere is far smaller than the wavelength, and a value for a range is a mean over photon energy. The dip is the lowest clear local minimum from 390 to 750 nm, and its place is only rough.", "The lowest plasmon is taken as the first energy at which ε₁ rises through zero with an ε₂ under 2, or under 5 if that zero is sharp. The strongest peak of energy loss can lie far higher. Over 8 eV ε₁ often grazes zero, so the plasmon can be many eV wide, and another zero could have counted. Its energy hasn't been tested against measurement."], "structure": {"origin_choice": 2, "cell": {"a": 4.514, "c": 10.767}, "sites": [["Ba", "2c", 0.25, 0.25, 0.2364], ["Pd", "2a", 0.75, 0.25, 0], ["Pd", "2c", 0.25, 0.25, 0.6636], ["In", "2b", 0.75, 0.25, 0.5], ["Si", "2c", 0.25, 0.25, 0.8975]], "relaxed_in": "r²SCAN", "starting_structure": "a guess, made by putting other elements into a known structure and scaling its cell"}, "values": {"unscreened_plasma_energy_of_free_electrons_eV": 4.28, "least_unscreened_plasma_energy_over_polarisations_eV": 3.46, "polarisation_of_plasmon_and_onset": "across c", "lowest_plasmon_eV": 11.97, "interband_onset_eV": null, "reflectance_percent": {"450 nm": 39, "550 nm": 65, "633 nm": 60, "650 nm": 60}, "permittivity_at_633_nm": {"ε1": -6.8, "ε2": 13}, "dip_in_reflectance": {"wavelength_nm": 650, "reflectance_percent": 60}, "interband_ε2": {"0.5 eV": 68, "0.75 eV": 46, "1 eV": 36, "1.25 eV": 25, "1.5 eV": 16, "2 eV": 13, "3 eV": 6.7, "5 eV": 6.0}, "plasmonic_quality_−ε1/ε2_at_633_nm": 0.52, "colour_CIELAB": {"L*": 83, "a*": -8, "b*": 21, "C*": 23}, "sunlight_absorbed_by_an_opaque_piece_percent": 35, "daylight_through_a_10_nm_film_percent": 40, "width_of_hyperbolic_range_eV": 0.0, "absorption_of_a_small_sphere_in_water_um2_per_um3": {"400 to 700 nm": 31, "700 to 1350 nm": 5.4}, "mean_interband_ε2_from_800_to_2500_nm": 36}, "ground_state": {"method": "r²SCAN", "program": "dft", "energy_above_hull_meV_per_atom": 38, "magnetic_order": "none"}, "notes_on_the_results": {"notes": ["The free electrons' plasma energy is 4.28 eV (4.6 across c and 3.5 along c). The plasmon is given for light polarised across c, where the crystal conducts best. That polarisation's ε₁ first rises through zero at 3.96 eV, but with an ε₂ of 5.1 that is too damped to count as a plasmon. The lowest zero that is sharp, or has little loss, is the plasmon at 11.97 eV.", "Up to 8 eV, the mean ε₂ of the transitions between bands has a local peak of 6.4 at 4.8 eV. For light polarised across c, the ε₂ of the transitions between bands is already over 1 at 0.3 eV, the lowest energy that is looked at, so no onset is given. A clear window, in which it stays under 1 just above the plasmon, is looked for only where the plasmon lies under 5 eV.", "At 633 nm, depending on the polarisation, it reflects 58% across c and 65% along c, a contrast of 7 points.", "Between 0.5 and 5 eV, a small sphere of it in water absorbs with its most prominent peak at 2.56 eV, where its cross-section for each volume is 53 μm² per μm³ and ε is −3.0 + 3.6i. By 5 eV that cross-section has risen further, to 66. The sphere's plasmon needs ε₁ near −3.5 and a small ε₂.", "From 4.91 eV to 6.31 eV, ε₁ is negative for one polarisation and positive for another, and that is the widest of several such stretches. But to count as hyperbolic it has to be larger in size than ε₂ in both, and no such range is 0.05 eV wide. Within that stretch it comes nearest at 5.40 eV, where ε is 0.40 + 4.9i across c and −1.1 + 5.6i along c."]}, "run_times": {"this_property": ["r²SCAN single point with independent-particle optics (10 atoms, 256 k-points, 128-point k-mesh for the optics, 161 bands, k·p interpolation between the k-points): 91 s on 4 vCPUs (AMD EPYC)."]}}